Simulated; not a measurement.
{"formula": "Cu3P2S8", "space_group": "P-3m1", "property": "plasma frequency and Fermi velocity", "method": {"name": "r²SCAN+rVV10", "program": "The DFT code and BoltzTraP2 26.3.1", "known_error": "In our tests on 28 metals, its plasma frequencies missed the measured ones by 13% in the median and were mostly too high, most of all in the magnets Fe and FeSn, at 1.7 and 2.6 times the measured."}, "notes": ["BoltzTraP2 interpolated the bands from 287 irreducible k-points. The sums over the Fermi surface are at 300 K, without spin–orbit coupling. The plasma frequency is Drude's, unscreened. All electrons are taken to have one mean free path λ, which isn't calculated. Correlations that make electrons heavier are left out.", "These are the figures of the magnetic order that is given, and can change much with that order.", "The remaining notes are on the crystal's structure and ground state.", "r²SCAN+rVV10 can give a metal moments that are too large, or that the real one lacks, and can choose the wrong order."], "caution": "Some of these results are doubtful; see the notes after them.", "values": {"plasma_frequency_eV": 0.17, "rms_fermi_velocity_1e5_m_per_s": 1.03, "resistivity_times_mean_free_path_1e-16_ohm_m2": null, "lowest_plasma_frequency_eV": 0.16, "highest_plasma_frequency_eV": 0.18, "resistivity_times_mean_free_path_along_best_axis_1e-16_ohm_m2": null, "resistivity_times_mean_free_path_along_worst_axis_1e-16_ohm_m2": null, "spin_polarisation_of_current_percent": 1}, "structure": {"cell": {"a": 7.296, "c": 5.901}, "sites": [["Cu", "3e", 0.5, 0, 0], ["P", "2d", "1/3", "2/3", 0.367], ["S", "2d", "1/3", "2/3", 0.7001], ["S", "6i", 0.1855, 0.8145, 0.2136]], "relaxed_in": "r²SCAN+rVV10", "starting_structure": "a calculated one from the Open Quantum Materials Database"}, "ground_state": {"method": "r²SCAN+rVV10", "program": "dft", "energy_above_hull_meV_per_atom": 64, "magnetic_order": "ferromagnetic", "kind_of_order_is_decided_in_this_method": false}, "notes_on_the_results": {"notes": ["The plasma frequency is 0.18 eV in the ab plane and 0.16 along c, with a root mean square of 0.17.", "The resistivity times λ is 1700 × 10⁻¹⁶ Ω m² in the ab plane and 2100 along c, with a harmonic mean of 1800. A product of over 999 isn't given as a value, since it is only rough, and the k-mesh's noise can make it far too low.", "The mean plasma frequency is 0.12 eV for the majority spin and 0.12 eV for the minority spin, which add in squares. In these sums the two spins have 0.01 and 0.01 states per eV and atom, with root-mean-square velocities of 1.07 and 1.00 × 10⁵ m/s. With one relaxation time, the current's spin polarisation is 1%, in favour of the majority spin.", "A plasma frequency under 0.2 eV may be mostly the k-mesh's noise.", "In this method it has few carriers, whose number rests on a slight overlap of the bands, so these figures are only rough.", "The remaining notes are on the crystal's structure and ground state.", "The crystal's relaxation moved far from the starting structure.", "The crystal's strongest bonds, judged by their lengths, formed layers before its relaxation, and now form a three-dimensional network.", "The magnetic order is undecided, since the lowest states are too close to rank with confidence.", "The gap depends on the order: in r²SCAN+rVV10 and on the same k-points, another state, with opposed spins and no net moment, has a gap of 0.27 eV.", "The ground state's bands, in r²SCAN+rVV10, touch or overlap only slightly, and that functional can close a real gap."]}, "run_times": {"this_property": ["r²SCAN+rVV10 single point with band energies, 5 runs (13 atoms, 480 k-points, spin-polarised): from 19 s (bands at 51 k-points) to 36 s (bands at 320 k-points) on 16 vCPUs, summing to 2.4 min.", "BoltzTraP2, band interpolation and Boltzmann transport, 3 runs (13 atoms, 6 bands): from 3 s (51 irreducible k-points) to 3 s (287 irreducible k-points) on 4 vCPUs (Intel Xeon), summing to 9 s.", "Together these used 39 vCPU-minutes."]}}